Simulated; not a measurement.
{"formula": "LaCuMgS3", "space_group": "P2_1/m", "property": "relaxed structure and formation energy", "method": {"name": "r²SCAN", "program": "dft", "known_error": "On compounds other than oxides and halides in our tests, it missed measured formation enthalpies by 0.06 eV per atom and volumes by 1.6% on average. Its competing phases and elements may have used any of our builds. Put on one zero, their energies agreed within 0.13 meV per atom in nine of ten, but about one magnetic run in fifty ended in another state."}, "notes": ["A learned potential took the relaxation's first steps, and DFT finished it. No distortion of lower symmetry was looked for, except any that an order of spins or orbitals brings, so the crystal may be unstable against one.", "The hull is built from a list of measured and predicted phases of these elements, in the same method. Most of those were relaxed by a learned potential and then loosely by DFT, which in a few left the potential's cell as it was.", "In our tests the cohesive energies of 22 transition metals missed by 0.4 eV per atom on average, and a compound carries its elements' errors in proportion.", "A label such as S1 counts that element's sites, in the structure's order.", "Our list of phases has no other structure of this formula, so none was compared.", "r²SCAN puts Cu's and Ag's filled d levels too high, so such a compound's gap is typically 0.6 to 1.1 eV too narrow, and can close."], "values": {"formation_energy_eV_per_atom": -1.658, "energy_above_hull_meV_per_atom": 38, "cohesive_energy_eV_per_atom": 4.72, "band_gap_eV": 1.1, "gap_is_direct": false, "least_direct_gap_eV": 1.11, "density_g_per_cm3": 4.41, "volume_Å3_per_atom": 20.27, "magnetic_order": "none", "dimensions_of_bonding": 3, "is_polar": false, "nearest_neighbours_Å": {"Cu–S": 2.31, "Mg–S": 2.54, "La–S": 2.89}, "neighbours": {"La": "7 S at 2.89 to 3.07 Å and 3 Cu (1 at 3.19 and 2 at 3.46 Å)", "Cu": "4 S (1 at 2.31, 2 at 2.37 and 1 at 2.40 Å), 2 Cu at 2.56 Å, 3 La (1 at 3.19 and 2 at 3.46 Å) and 2 Mg at 3.21 Å [CuS₄ tetrahedron, angles 100 to 115°]", "Mg": "6 S at 2.54 to 2.69 Å [MgS₆ octahedron, angles 87 to 95°]", "S1": "1 Cu at 2.31 Å, 2 Mg at 2.69 Å and 3 La (2 at 2.96 and 1 at 3.07 Å)", "S2": "3 Mg (1 at 2.54 and 2 at 2.61 Å) and 2 La at 2.89 Å", "S3": "3 Cu (2 at 2.37 and 1 at 2.40 Å), 1 Mg at 2.65 Å and 2 La at 3.00 Å"}, "shortest_distances_of_other_pairs_Å": {"Mg–Mg": 3.68, "La–La": 3.86, "La–Mg": 3.87}, "lowest_mixture_of_other_formulas": [{"formula": "LaCuS2", "space_group": "Pnma", "share_of_atoms": 0.667, "formation_energy_eV_per_atom": -1.706, "structure_is_from": "our own calculations"}, {"formula": "MgS", "space_group": "Fm-3m", "share_of_atoms": 0.333, "formation_energy_eV_per_atom": -1.677, "structure_is_from": "the Materials Project"}], "energy_above_that_mixture_meV_per_atom": 38}, "structure": {"cell": {"a": 7.75, "b": 3.856, "c": 8.383, "beta": 103.92}, "sites": [["La", "2e", 0.1933, 0.25, 0.2411], ["Cu", "2e", 0.0847, 0.25, 0.585], ["Mg", "2e", 0.662, 0.25, 0.1538], ["S", "2e", 0.1021, 0.25, 0.8639], ["S", "2e", 0.5645, 0.25, 0.8417], ["S", "2e", 0.7679, 0.25, 0.4789]], "relaxed_in": "r²SCAN", "before_relaxation": {"source": "a calculated one from the Alexandria database", "space_group": "P2_1/m", "cell": {"a": 7.753, "b": 3.863, "c": 8.407, "beta": 103.68}, "sites": [["La", "2e", 0.1915, 0.25, 0.2412], ["Cu", "2e", 0.0862, 0.25, 0.5869], ["Mg", "2e", 0.6615, 0.25, 0.1535], ["S", "2e", 0.1013, 0.25, 0.8654], ["S", "2e", 0.5661, 0.25, 0.8416], ["S", "2e", 0.7663, 0.25, 0.4801]]}}, "notes_on_the_results": {"notes": ["Through its 7 S, La shares faces with 2 La, edges with 2 La, 3 Cu and 4 Mg, and corners with 3 Cu and 6 Mg. Through its 4 S, Cu shares edges with 3 La, 2 Cu and 2 Mg, and corners with 3 La, 2 Cu (Cu–S–Cu 109°) and 1 Mg. Through its 6 S, Mg shares edges with 4 La, 2 Cu and 4 Mg, and corners with 6 La and 1 Cu.", "The formation energy is relative to double hcp La, fcc Cu, hcp Mg and orthorhombic S₈.", "No moments survive from a start with parallel spins.", "The band gap is indirect, from Γ to the zone-boundary point k = (0, 0, 0.5). The least direct gap lies at the zone-boundary point k = (0, 0, 0.5). Here k is in the reciprocal axes of the conventional cell."]}, "run_times": {"relaxation_and_ground_state": ["The learned potential PET-MAD, first guess at the structure, which DFT may not use (12 atoms): 17 s on 4 vCPUs (Intel Xeon).", "r²SCAN single point, 2 runs (12 atoms): 16 s (36 k-points, spin-polarised) and 19 s (160 k-points) on 4 vCPUs (AMD EPYC).", "r²SCAN relaxation (12 atoms, 36 k-points, 6 steps): 16 s on 4 vCPUs (AMD EPYC).", "r²SCAN single point with band energies (12 atoms, 36 k-points, bands at 100 k-points): 13 s on 16 vCPUs (AMD EPYC).", "r²SCAN single point with band energies, 2 runs (12 atoms, 36 k-points): 10 s (bands at 22 k-points) and 10 s (bands at 10 k-points) on 4 vCPUs (AMD EPYC).", "Together these used 9.3 vCPU-minutes."]}}